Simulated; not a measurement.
{"series": "Wet etching by H₃PO₄, with 3 further water molecules: Ge(OH)₃ bound to a bridge or a halogen", "what_changes": "the group that leaves", "about": "These values are gathered from the members' own records, and the series may have further members that aren't given here. A pair of members is compared in the methods that have both. The methods disagree on it if two put it in opposite orders, each by more than any stated margin, and it's otherwise too close to tell if one is within that margin. Signs are counted likewise. A percentage is null where the mean size is within the margin. Agreement between methods doesn't show that they're right.", "quantities": [{"quantity": "the free-energy barrier at 25 °C, in kJ/mol, as the largest rise from the separate reactants, their complex or an intermediate", "methods_and_checks": ["Each cluster is a free molecule, whose name gives the bond that breaks after a dash, or as atoms 1 and 2 of its SMILES, and one step's rate isn't a film's etch rate. The functionals' values are def2-TZVPD single points by PySCF 2.15.1, in SMD water unless another continuum is named, on B3LYP-D4's structures, which a learned potential proposed, and with B3LYP-D4's vibrations. Any CCSD(T) is Psi4 1.11's DLPNO, with MP2's correction to the basis limit and ωB97M-V's solvation. The separate reactants are the cluster alone, and the etchant with its waters, each at 1 mol/L but for water, which is pure. Every method's barrier is along the path whose top is the lowest found by ωB97M-V, though it may start from a minimum beside that path, and every method's highest free energy is on that same path, which needn't be the lowest by the other methods. These calculations missed their check against measurements. ωB97M-V's barriers are 13 kJ/mol (17%) off on average for molecules in water, and order 49 of 53 clearly different pairs rightly, but its differences are about as far off as the measured ones are large. Against films' etch rates it's 27 kJ/mol (30%) off for Si, Ge and their compounds, and 44 (54%) too low for metals' oxides. It orders only 24 of 35 clear pairs of films rightly, and wrongly makes nitride faster than silica in dilute HF, and Ge slower than Si in H₂O₂."], "members": [{"member": "Ge(OH)₃–OH", "note": "Associative.", "ωB97M-V": 38.7, "PBE0-D3(BJ)": 32.9, "r²SCAN-D4": 23.3, "LC-ωPBE-D3(BJ)": 39.6, "ωB97M-V in C-PCM": 25.3}, {"member": "Ge(OH)₃–OGe(OH)₃", "note": "Associative.", "ωB97M-V": 39.0, "PBE0-D3(BJ)": 33.7, "r²SCAN-D4": 24.5, "LC-ωPBE-D3(BJ)": 38.4, "ωB97M-V in C-PCM": 40.3}, {"member": "Ge(OH)₃–OSi(OH)₃", "note": "Associative.", "ωB97M-V": 40.9, "LC-ωPBE-D3(BJ)": 41.9, "ωB97M-V in C-PCM": 38.3}, {"member": "Ge(OH)₃–OGeH₃", "note": "Associative.", "ωB97M-V": 34.2, "PBE0-D3(BJ)": 35.4, "r²SCAN-D4": 28.8, "LC-ωPBE-D3(BJ)": 39.8, "ωB97M-V in C-PCM": 29.5}, {"member": "Ge(OH)₃–NHGeH₃", "note": "Associative.", "ωB97M-V": 44.6, "PBE0-D3(BJ)": 40.9, "r²SCAN-D4": 44.7, "LC-ωPBE-D3(BJ)": 43.6, "ωB97M-V in C-PCM": 41.9}, {"member": "Ge(OH)₃–SGeH₃", "note": "Associative.", "ωB97M-V": 85.2, "PBE0-D3(BJ)": 73.9, "r²SCAN-D4": 70.0, "LC-ωPBE-D3(BJ)": 82.3, "ωB97M-V in C-PCM": 84.3}, {"member": "Ge(OH)₃–F", "note": "Associative.", "PBE0-D3(BJ)": 40.8, "r²SCAN-D4": 43.3, "LC-ωPBE-D3(BJ)": 43.0, "ωB97M-V in C-PCM": 57.1}, {"member": "Ge(OH)₃–Cl", "note": "Associative.", "ωB97M-V": 26.9, "PBE0-D3(BJ)": 24.9, "r²SCAN-D4": 20.7, "LC-ωPBE-D3(BJ)": 29.1, "ωB97M-V in C-PCM": 43.4}]}, {"quantity": "the path's highest free energy above the separate reactants at 25 °C, in kJ/mol", "methods_and_checks": ["Each cluster is a free molecule, whose name gives the bond that breaks after a dash, or as atoms 1 and 2 of its SMILES, and one step's rate isn't a film's etch rate. The functionals' values are def2-TZVPD single points by PySCF 2.15.1, in SMD water unless another continuum is named, on B3LYP-D4's structures, which a learned potential proposed, and with B3LYP-D4's vibrations. Any CCSD(T) is Psi4 1.11's DLPNO, with MP2's correction to the basis limit and ωB97M-V's solvation. The separate reactants are the cluster alone, and the etchant with its waters, each at 1 mol/L but for water, which is pure. Every method's barrier is along the path whose top is the lowest found by ωB97M-V, though it may start from a minimum beside that path, and every method's highest free energy is on that same path, which needn't be the lowest by the other methods. These calculations missed their check against measurements. ωB97M-V's barriers are 13 kJ/mol (17%) off on average for molecules in water, and order 49 of 53 clearly different pairs rightly, but its differences are about as far off as the measured ones are large. Against films' etch rates it's 27 kJ/mol (30%) off for Si, Ge and their compounds, and 44 (54%) too low for metals' oxides. It orders only 24 of 35 clear pairs of films rightly, and wrongly makes nitride faster than silica in dilute HF, and Ge slower than Si in H₂O₂."], "members": [{"member": "Ge(OH)₃–OH", "ωB97M-V": 38.7, "PBE0-D3(BJ)": 32.9, "r²SCAN-D4": 23.3, "LC-ωPBE-D3(BJ)": 39.6, "ωB97M-V in C-PCM": 25.3}, {"member": "Ge(OH)₃–OGe(OH)₃", "ωB97M-V": 39.0, "PBE0-D3(BJ)": 30.2, "r²SCAN-D4": 17.6, "LC-ωPBE-D3(BJ)": 38.4, "ωB97M-V in C-PCM": 40.3}, {"member": "Ge(OH)₃–OSi(OH)₃", "ωB97M-V": 40.9, "LC-ωPBE-D3(BJ)": 41.8, "ωB97M-V in C-PCM": 36.2}, {"member": "Ge(OH)₃–OGeH₃", "ωB97M-V": 34.2, "PBE0-D3(BJ)": 35.4, "r²SCAN-D4": 28.8, "LC-ωPBE-D3(BJ)": 39.8, "ωB97M-V in C-PCM": 29.5}, {"member": "Ge(OH)₃–NHGeH₃", "ωB97M-V": 14.8, "PBE0-D3(BJ)": 13.3, "r²SCAN-D4": 6.7, "LC-ωPBE-D3(BJ)": 18.7, "ωB97M-V in C-PCM": 13.5}, {"member": "Ge(OH)₃–SGeH₃", "ωB97M-V": 85.2, "PBE0-D3(BJ)": 73.9, "r²SCAN-D4": 70.0, "LC-ωPBE-D3(BJ)": 82.3, "ωB97M-V in C-PCM": 84.3}, {"member": "Ge(OH)₃–F", "ωB97M-V": 40.7, "PBE0-D3(BJ)": 31.7, "r²SCAN-D4": 25.6, "LC-ωPBE-D3(BJ)": 38.4, "ωB97M-V in C-PCM": 33.6}, {"member": "Ge(OH)₃–Cl", "ωB97M-V": 26.9, "PBE0-D3(BJ)": 24.9, "r²SCAN-D4": 20.4, "LC-ωPBE-D3(BJ)": 29.1, "ωB97M-V in C-PCM": 26.7}]}, {"quantity": "the free energy of the whole reaction with the neutral reagent, between separate molecules with no explicit water at 25 °C, in kJ/mol", "methods_and_checks": ["Each cluster is a free molecule, whose name gives the bond that breaks after a dash, or as atoms 1 and 2 of its SMILES, and one step's rate isn't a film's etch rate. The functionals' values are def2-TZVPD single points by PySCF 2.15.1, in SMD water unless another continuum is named, on B3LYP-D4's structures, which a learned potential proposed, and with B3LYP-D4's vibrations. Any CCSD(T) is Psi4 1.11's DLPNO, with MP2's correction to the basis limit and ωB97M-V's solvation. The separate reactants are the cluster alone, and the etchant with its waters, each at 1 mol/L but for water, which is pure.", "Against eight measured equilibria, ωB97M-V's net reactions are 28 kJ/mol (109%) too favourable for the four in which HF replaces a borate's OH, and 6 (47%) off on average for the rest.", {"for": ["Ge(OH)₃–F"], "about": "Against the NBS tables (Wagman et al., J. Phys. Chem. Ref. Data 11, Suppl. 2, 1982), ωB97M-V in SMD hydrates a lone HF 14 kJ/mol (43%) too weakly, and a water 4 kJ/mol (16%) too strongly, which by itself makes the side with HF too high."}], "members": [{"member": "Ge(OH)₃–OH", "ωB97M-V": 6.2, "PBE0-D3(BJ)": 5.7, "r²SCAN-D4": 7.5, "LC-ωPBE-D3(BJ)": 5.2, "CCSD(T)": 6.2, "ωB97M-V in C-PCM": 7.5}, {"member": "Ge(OH)₃–OGe(OH)₃", "ωB97M-V": -1.2, "PBE0-D3(BJ)": -1.5, "r²SCAN-D4": -0.5, "LC-ωPBE-D3(BJ)": -1.7, "CCSD(T)": -0.3, "ωB97M-V in C-PCM": 4.0}, {"member": "Ge(OH)₃–OSi(OH)₃", "ωB97M-V": 1.6, "PBE0-D3(BJ)": 1.4, "r²SCAN-D4": 2.1, "LC-ωPBE-D3(BJ)": 1.9, "CCSD(T)": 2.0, "ωB97M-V in C-PCM": 7.5}, {"member": "Ge(OH)₃–OGeH₃", "ωB97M-V": 4.8, "PBE0-D3(BJ)": 3.7, "r²SCAN-D4": 5.0, "LC-ωPBE-D3(BJ)": 4.8, "CCSD(T)": 6.6, "ωB97M-V in C-PCM": 8.1}, {"member": "Ge(OH)₃–NHGeH₃", "ωB97M-V": -8.3, "PBE0-D3(BJ)": -8.1, "r²SCAN-D4": -11.7, "LC-ωPBE-D3(BJ)": -5.6, "CCSD(T)": -6.6, "ωB97M-V in C-PCM": -9.5}, {"member": "Ge(OH)₃–SGeH₃", "ωB97M-V": 8.1, "PBE0-D3(BJ)": 14.5, "r²SCAN-D4": 9.9, "LC-ωPBE-D3(BJ)": 9.2, "CCSD(T)": 9.7, "ωB97M-V in C-PCM": 5.9}, {"member": "Ge(OH)₃–F", "ωB97M-V": 28.1, "PBE0-D3(BJ)": 26.3, "r²SCAN-D4": 31.0, "LC-ωPBE-D3(BJ)": 26.9, "CCSD(T)": 24.8, "ωB97M-V in C-PCM": 26.6}, {"member": "Ge(OH)₃–Cl", "ωB97M-V": 32.5, "r²SCAN-D4": 34.8, "LC-ωPBE-D3(BJ)": 30.1, "CCSD(T)": 31.2, "ωB97M-V in C-PCM": 29.5}]}]}